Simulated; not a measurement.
{"material": "amorphous Ta₅₈Hf₂₄Nb₁₈ oxide", "family": "optical oxide films and glasses", "design": {"base": "Ta", "second": "Hf", "second_percent": 24, "third": "Nb", "third_percent": 18, "fourth": null, "fourth_percent": 0}, "nominal_atomic_percent": {"Hf": 7.1, "Nb": 5.33, "O": 70.41, "Ta": 17.16}, "method": "The learned potential PET-MAD-S 1.6 cooled 6 melts of about 98 atoms (starting temperature 4000 to 4500 K) at 88 to 99 K/ps, with its pressure corrected to DFT's, to 45% of their starting temperature, and then to 300 K in a few ps. r²SCAN+rVV10 then relaxed each glass's atoms and volume at 0 K. Springs kept the hot anions from pairing. So fast a quench leaves more disorder than a real glass has, and the composition may really crystallise or unmix. VASP then calculated the cells in r²SCAN+rVV10 at one k-point, without spin. A cell counts as relaxed if no force is over 0.15 eV/Å. A learned potential proposes how the ions follow a strain or a field, and directions in which it slides are pinned. That can leave one cell's modulus a fifth too high. The moduli are Voigt's averages, an upper bound. Neighbours are counted within 1.32 times the cation's usual distance to its three nearest anions, and their means are over the cations. The mean bond length averages each kind of bond's median. The formation energy is from the elements' crystals and molecules, whose runs had their own cutoff and k-meshes, with no correction. The electrons' responses are plain r²SCAN's. The spectrum is of independent electrons on a finer mesh, with the empty bands raised by HSE06's shift. Tauc's line is fitted where α is 30,000 to 200,000 per cm, and no gap is given where it ends well below the cells' lowest transitions. The index is at 633 nm, from ε∞ in a finite field, with that spectrum's dispersion.", "check_against_measurements": {"summary": "Against measurements on dense films and bulk glasses of oxides and oxynitrides, this method's mean error, and its root-mean-square error in a change, were: density 1% low and 5% (45 cases); Young's modulus 18% low and 21% (29 cases); index 1% high and 3% (34 cases); dielectric constant κ 3% low and 37% (76 cases); Tauc gap 13% low and 23% (31 cases, and 1 with no value). Over amorphous materials of all sorts, they were 1% high and 2% for 50 bond lengths, and 1% high and 13% for 53 coordination numbers. No formation energy or thermal conductivity was compared.", "properties": {"density": {"bar": "met", "least_change_taken_as_resolved": "12%"}, "Young's modulus": {"bar": "missed, with an error in a change of 21% (23% among films), against a bar of 11% and 64% for predicting no change", "least_change_taken_as_resolved": "26%"}, "refractive index": {"bar": "missed, with an error in a change of 4.1% among films, against a bar of 3.5% and 19% for predicting no change", "least_change_taken_as_resolved": "7%"}, "dielectric constant κ": {"bar": "missed, with an error in a change of 37% (45% among films), against a bar of 15% and 90% for predicting no change", "least_change_taken_as_resolved": "57%"}, "Tauc gap": {"bar": "missed, with an error in a change of 23%, against a bar of 9% and 39% for predicting no change", "least_change_taken_as_resolved": "26%"}, "mean bond length": {"bar": "missed, with an error in a change of 2.7% among films, against a bar of 2% and 22% for predicting no change", "least_change_taken_as_resolved": "4%"}, "mean coordination number": {"bar": "missed, with an error in a change of 13% (15% among films), against a bar of 10% and 69% for predicting no change", "least_change_taken_as_resolved": "17%"}}}, "density_g_per_cm3": {"mean": 7.222, "standard_error": 0.093, "cells": 6}, "youngs_modulus_gpa": {"mean": 89.505, "standard_error": 3.35, "cells": 6}, "refractive_index": {"mean": 2.103, "standard_error": 0.016, "cells": 4}, "static_dielectric_constant": {"mean": 17.149, "standard_error": 0.516, "cells": 4}, "tauc_gap_ev": {"mean": 4.639, "standard_error": 0.063, "cells": 4}, "mean_coordination": {"mean": 5.736, "standard_error": 0.06, "cells": 6}, "mean_bond_length_angstrom": {"mean": 1.992, "standard_error": 0.005, "cells": 6}, "formation_energy_ev_per_atom": {"mean": -3.139, "standard_error": 0.003, "cells": 6}, "reuss_lower_bound_on_youngs_modulus_gpa": 75.456, "neighbours": {"Hf": {"O": {"number": 6.262, "median_distance_angstrom": 2.102}}, "Nb": {"O": {"number": 5.516, "median_distance_angstrom": 1.959}}, "O": {"Hf": {"number": 0.635, "median_distance_angstrom": 2.102}, "Nb": {"number": 0.413, "median_distance_angstrom": 1.959}, "Ta": {"number": 1.362, "median_distance_angstrom": 1.95}}, "Ta": {"O": {"number": 5.584, "median_distance_angstrom": 1.95}}}, "spectrum": {"note": "Near and below the gap it includes the defect states that so fast a quench leaves.", "photon_energy_ev": [3.6, 4.1, 4.6, 5.1, 5.6, 6.1, 6.6, 7.1, 7.6], "epsilon_2": [0.0, 0.0, 0.043, 0.514, 2.104, 4.028, 5.235, 5.419, 5.302]}, "notes_on_the_results": {"remarks": ["HSE06's highest filled and lowest empty levels at Γ, which may be a defect's, lie 4.47, 4.48, 4.80, 4.54 eV apart in the cells. It puts the six levels on each side of the gap 1.08 eV further apart, on average, than r²SCAN does.", "Tauc's line is fitted to the cells' mean r²SCAN spectrum of independent electrons, raised by that much, where α is 30,000 to 200,000 cm⁻¹. α first reaches 10,000 cm⁻¹ at 4.75 eV and 100,000 cm⁻¹ at 5.35 eV.", "The cells' own indices are 2.149, 2.097, 2.076, 2.091, and those cells' mean density is 7.306 g/cm³."]}, "run_times": ["melt and quench on the learned potential PET-MAD-S 1.6 (with VASP's single points, to correct its pressure), 6 runs (98 atoms): 7,192 to 8,158 s each on 4 vCPUs (AMD EPYC).", "r²SCAN+rVV10 relaxation in VASP, 6 runs (98 atoms): 455 to 1,775 s each on 16 vCPUs (AMD EPYC, Intel Xeon).", "r²SCAN response to a field in VASP, 4 runs (98 atoms): 1,012 to 2,975 s each on 16 vCPUs (AMD EPYC, Intel Xeon).", "r²SCAN+rVV10 force constants in VASP, 4 runs (98 atoms): 983 to 1,577 s each on 16 vCPUs (AMD EPYC).", "r²SCAN+rVV10 elastic constants in VASP, 6 runs (98 atoms): 783 to 1,620 s each on 16 vCPUs (AMD EPYC, Intel Xeon).", "HSE06 levels in VASP, 4 runs (98 atoms): 162 to 428 s each on 16 vCPUs (AMD EPYC, Intel Xeon).", "r²SCAN optical spectrum in VASP, 4 runs (98 atoms): 898 to 1,053 s each on 16 vCPUs (AMD EPYC)."]}